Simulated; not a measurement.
{"formula": "Ca2MnAsO6", "space_group": "P2_1/m", "property": "band gap and magnetic moments under pressure", "method": {"name": "r²SCAN+U (U = 1.7 eV on Mn), from cells of slightly less and more volume with the shape and atoms relaxed, at 0 K", "program": "dft", "known_error": "In our tests of r²SCAN on nine mostly stiff crystals without moments, the gap's dE/d ln V was on average 1.0 eV from the measured one and its dE/dP 7 meV per GPa, though a soft crystal's error per GPa can be many times that, and those tests say nothing of a magnet's slopes."}, "notes": ["The remaining notes are on the crystal's structure and ground state.", "In our tests on oxides, the gap in r²SCAN with a U missed measured ones by 0.5 eV on average, and was about as often too wide as too narrow.", "r²SCAN+U can choose the wrong magnetic order, or give one to a crystal that really has none."], "caution": "Some of these results are doubtful; see the notes after them.", "values": {"gap_slope_with_pressure_meV_per_GPa": -4.9, "gap_slope_with_log_volume_eV": 0.79, "least_direct_gap_slope_with_log_volume_eV": 0.79, "log_moment_slope_with_log_volume": 0.29, "hydrostatic_bulk_modulus_GPa": 160}, "structure": {"cell": {"a": 5.401, "b": 7.392, "c": 5.418, "beta": 93.32}, "sites": [["Ca", "2e", 0.0154, 0.25, 0.5419], ["Ca", "2e", 0.503, 0.25, 0.0399], ["Mn", "2a", 0, 0, 0], ["As", "2d", 0.5, 0, 0.5], ["O", "2e", 0.5876, 0.25, 0.4774], ["O", "2e", 0.9335, 0.25, 0.9768], ["O", "4f", 0.2192, 0.0421, 0.2968], ["O", "4f", 0.3196, 0.0395, 0.7619]], "relaxed_in": "r²SCAN+U (U = 1.7 eV on Mn)", "starting_structure": "a calculated one from the Open Quantum Materials Database"}, "ground_state": {"method": "r²SCAN+U", "program": "dft", "energy_above_hull_meV_per_atom": 95, "band_gap_eV": 1.57, "magnetic_order": "antiferromagnetic"}, "notes_on_the_results": {"notes": ["With 2% less and more volume (steps of 0.02 in ln V), and the shape and atoms relaxed, in the same magnetic order, the pressure changes by +3.38 and −3.03 GPa, which is a bulk modulus of 160 GPa. Each 1% of volume changes a by 0.35%, b by 0.29% and c by 0.37%, and the angles too.", "The r²SCAN+U gap changes by −19 meV when squeezed and by +12 meV when stretched, so dE/d ln V is 0.79 eV and dE/dP is −4.9 meV per GPa. The two sides differ, so that slope is rough.", "The gap stays direct, so the least direct gap has nearly the same slope.", "The integral of the spin density's size, which is 0.41 μB per atom, changes by −0.58% when squeezed and by +0.59% when stretched, so d ln m/d ln V is 0.29.", "A slope of under 1 eV in the volume is within the method's error, so even its sign is unsure."]}, "run_times": {"this_property": ["r²SCAN+U relaxation in a fixed cell, 7 runs (40 atoms, 96 k-points, spin-polarised): from 47 s (1 step) to 3.1 min (5 steps) on 16 vCPUs (Intel Xeon), summing to 12 min.", "r²SCAN+U single point with band energies, 3 runs (40 atoms, 96 k-points, bands at 34 k-points, spin-polarised): 48 s to 1.8 min each on 16 vCPUs (Intel Xeon), summing to 3.6 min.", "Together these used 4.2 vCPU-hours."]}}